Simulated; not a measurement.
{"formula": "Nb3SCl7", "space_group": "P3m1", "property": "refractive index and optical absorption", "method": {"name": "r²SCAN+rVV10 by independent particles, moved to HSE06's gap, without excitons, local fields, phonons or spin–orbit coupling", "program": "dft", "known_error": "In our tests on 54 crystals with direct gaps over 1.2 eV, it missed the refractive index measured below the gap by 3% on average, while Abbe numbers were about a quarter too high, and absorption near the edge was often only half the measured."}, "notes": ["Local fields would lower the index and the absorption most for light polarised perpendicular to its layers. In our tests on four layered semiconductors, that index less the one within the layers was 0.2 to 0.6 too high, so a large birefringence may be half the real one, and a small one many times too small or of the wrong sign.", "The onsets share the error of HSE06's gap. We have no test on such crystals, and in our tests on other compounds of early transition metals HSE06 was usually wider than the measured gap, mostly an edge of absorption, by 0.4 to 1.0 eV."], "caution": "The crystal's structure or ground state is in some doubt; see the notes after the results.", "values": {"refractive_index_at_long_wavelengths": 2.52, "electronic_permittivity": 6.35, "refractive_index_at_589_nm": 2.26, "refractive_index_at_589_nm_by_polarisation": {"across c": 2.18, "along c": 2.53}, "birefringence_at_long_wavelengths": 0.398, "birefringence_at_589_nm": 0.345, "abbe_number": null, "onset_of_direct_absorption_at_1_per_μm_eV": 1.73, "onset_above_band_gap_eV": 0.0, "onset_of_direct_absorption_at_10_per_μm_eV": 1.88, "direct_absorption_at_589_nm_per_μm": 12, "efficiency_of_an_ideal_solar_cell_0.5_μm_thick_by_direct_absorption_percent": 28.0}, "structure": {"cell": {"a": 6.803, "c": 6.062}, "sites": [["Nb", "3d", 0.1387, 0.8613, 0], ["S", "1a", 0, 0, 0.2866], ["Cl", "1b", "1/3", "2/3", 0.7767], ["Cl", "3d", 0.5006, 0.4994, 0.2219], ["Cl", "3d", 0.8314, 0.1686, 0.742]], "relaxed_in": "r²SCAN+rVV10", "starting_structure": "a calculated one, made by putting other elements into a structure from the Materials Project or the Crystallography Open Database and relaxing it with the learned potential PET-OMat"}, "ground_state": {"method": "r²SCAN+rVV10", "program": "dft", "energy_above_hull_meV_per_atom": 0, "magnetic_order": "none"}, "notes_on_the_results": {"notes": ["Every transition is moved up by 0.70 eV, which makes the least direct gap 1.73 eV, as in HSE06. That is also its band gap.", "The transition across r²SCAN+rVV10's least direct gap, at M, is weak: its Kane energy 2|p|²/m is 0.11 eV, as a mean over polarisations (0.16 across c and 0.00 along c). The first transition at that point whose mean Kane energy is 1 eV or more lies 2.33 eV higher.", "Some polarisation reaches 1 per μm at 1.73 eV, and at 2.30 eV all of them do, a spread of 0.58 eV. By axis, it is first reached at 1.73 eV across c and 2.30 eV along c. In between, the strongest absorption falls back to 1.8 per μm, at 2.30 eV.", "Up to 9 eV, the mean ε₂, smoothed by 0.1 eV, has 7 peaks, of which the lowest in energy and the most prominent are 3.2 at 2.0 eV, 6.9 at 4.2 eV, 7.5 at 4.8 eV and 6.6 at 7.9 eV.", "Light of 589 nm lies above the direct gap, so the index there is the real part of a complex one, which we haven't tested and which can change fast with the wavelength. The mean index doesn't rise from 656 nm to 486, where it is 2.94 and 2.67, so it has no Abbe number.", "Sunlight (AM1.5G) offers 21.7 mA/cm² above the band gap of 1.73 eV, of which a film 500 nm thick on a mirror, with no reflection at its front, absorbs 21.2. With only the radiative loss of a perfect absorber with that gap, a film's efficiency would be 28.0%.", "The remaining notes are on the crystal's structure and ground state.", "At its size, the gap in r²SCAN+rVV10 is typically 20 to 40% too narrow, by our tests, and can be under half the real one."]}, "run_times": {"this_property": ["HSE06 single point with band energies (11 atoms, 80 k-points, bands at 4 k-points): 60 s on 16 vCPUs (Intel Xeon Platinum 8175M).", "r²SCAN+rVV10 single point with independent-particle optics (11 atoms, 80 k-points, 108 bands, k·p interpolation between the k-points): 22 s on 4 vCPUs (AMD EPYC).", "r²SCAN+rVV10 single point with independent-particle optics (11 atoms, 80 k-points, 1 k-point for the optics, 32 empty bands): 17 s on 4 vCPUs (AMD EPYC).", "Together these used 19 vCPU-minutes."]}}